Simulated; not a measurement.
{"formula": "Cu11In9", "space_group": "P2/m", "property": "relaxed structure and formation energy", "method": {"name": "r²SCAN", "program": "dft", "known_error": "On alloys and other crystals with few anions or none in our tests, it missed measured formation enthalpies by 0.05 eV per atom and volumes by 1.5% on average. Its competing phases and elements may have used any of our builds. Put on one zero, their energies agreed within 0.13 meV per atom in nine of ten, but about one magnetic run in fifty ended in another state."}, "notes": ["A learned potential took the relaxation's first steps, and DFT finished it. No distortion of lower symmetry was looked for, except any that an order of spins or orbitals brings, so the crystal may be unstable against one.", "The hull is built from a list of measured and predicted phases of these elements, in the same method. Most of those were relaxed by a learned potential and then loosely by DFT, which in a few left the potential's cell as it was.", "In our tests the cohesive energies of 22 transition metals missed by 0.4 eV per atom on average, and a compound carries its elements' errors in proportion.", "The states at the Fermi level are averaged over about 0.1 eV.", "A label such as Cu1 counts that element's sites, in the structure's order.", "The formation energy is relative to fcc Cu and tetragonal In.", "The relaxed crystal is itself among the listed phases, one from the Materials Project."], "structure": {"cell": {"a": 7.361, "b": 4.341, "c": 10.405, "beta": 90.65}, "sites": [["Cu", "1a", 0, 0, 0], ["Cu", "1c", 0, 0, 0.5], ["Cu", "1e", 0.5, 0.5, 0], ["Cu", "2m", 0.0246, 0, 0.7627], ["Cu", "2m", 0.3272, 0, 0.6186], ["Cu", "2n", 0.1557, 0.5, 0.8881], ["Cu", "2n", 0.4684, 0.5, 0.7501], ["In", "1h", 0.5, 0.5, 0.5], ["In", "2m", 0.3048, 0, 0.3413], ["In", "2m", 0.3584, 0, 0.8876], ["In", "2n", 0.1138, 0.5, 0.6252], ["In", "2n", 0.195, 0.5, 0.1425]], "relaxed_in": "r²SCAN", "before_relaxation": {"source": "a calculated one from the Materials Project", "space_group": "P2/m", "cell": {"a": 7.29, "b": 4.342, "c": 10.515, "beta": 90.74}, "sites": [["Cu", "1a", 0, 0, 0], ["Cu", "1c", 0, 0, 0.5], ["Cu", "1e", 0.5, 0.5, 0], ["Cu", "2m", 0.0252, 0, 0.7642], ["Cu", "2m", 0.3264, 0, 0.6193], ["Cu", "2n", 0.1585, 0.5, 0.8869], ["Cu", "2n", 0.4689, 0.5, 0.7483], ["In", "1h", 0.5, 0.5, 0.5], ["In", "2m", 0.3046, 0, 0.341], ["In", "2m", 0.3625, 0, 0.886], ["In", "2n", 0.1108, 0.5, 0.6264], ["In", "2n", 0.1948, 0.5, 0.1409]]}}, "values": {"formation_energy_eV_per_atom": -0.046, "energy_above_hull_meV_per_atom": 9, "cohesive_energy_eV_per_atom": 3.27, "band_gap_eV": 0.0, "states_at_fermi_level_per_eV_per_atom": 0.22, "unenhanced_sommerfeld_coefficient_mJ_per_K2_per_mol_of_atoms": 0.51, "density_g_per_cm3": 8.65, "volume_Å3_per_atom": 16.62, "magnetic_order": "none", "dimensions_of_bonding": 3, "is_polar": false, "nearest_neighbours_Å": {"Cu–Cu": 2.48, "Cu–In": 2.6}, "neighbours": {"Cu1": "6 Cu (2 at 2.48 and 4 at 2.72 Å) and 6 In (2 at 2.90 and 4 at 2.99 Å)", "Cu2": "6 In (4 at 2.66 and 2 at 2.80 Å) and 4 Cu (2 at 2.69 and 2 at 2.74 Å)", "Cu3": "4 Cu (2 at 2.61 and 2 at 2.78 Å) and 6 In (4 at 2.67 and 2 at 2.70 Å)", "Cu4": "5 Cu at 2.48 to 2.74 Å and 6 In at 2.64 to 2.89 Å", "Cu5 and Cu7": "7 In at 2.62 to 2.90 Å and 4 Cu at 2.61 to 2.76 Å", "Cu6": "5 In at 2.60 to 2.75 Å and 6 Cu at 2.71 to 2.78 Å", "In1": "6 Cu (2 at 2.62 and 4 at 2.81 Å) and 6 In (4 at 3.07 and 2 at 3.14 Å)", "In2": "6 Cu at 2.64 to 2.90 Å and 4 In (2 at 3.07 and 2 at 3.10 Å)", "In3": "9 Cu at 2.63 to 2.90 Å and 1 In at 3.12 Å", "In4": "8 Cu at 2.66 to 2.90 Å and 3 In (1 at 3.08, 1 at 3.14 and 1 at 3.34 Å)", "In5": "8 Cu at 2.60 to 2.99 Å and 3 In (2 at 3.10 and 1 at 3.34 Å)"}, "lowest_mixture_of_other_formulas": [{"formula": "Cu10In7", "space_group": "C2/m", "share_of_atoms": 0.567, "formation_energy_eV_per_atom": -0.051, "structure_is_from": "the Materials Project"}, {"formula": "CuIn", "space_group": "P6/mmm", "share_of_atoms": 0.433, "formation_energy_eV_per_atom": -0.061, "structure_is_from": "Alexandria"}], "energy_above_that_mixture_meV_per_atom": 9}, "measured": ["Measured on Cu11In9 (CuAl type, C2/m): density 8.61 g/cm³ (single crystal, X-ray density, X-ray diffraction)."], "notes_on_the_results": {"notes": ["Another structure of this formula, one from the Materials Project in space group C2/m, lies 3 meV per atom above the crystal, which counts as a tie, and has nearly the same volume.", "No lower state came from starting with parallel spins."]}, "run_times": {"relaxation_and_ground_state": ["The learned potential PET-MAD, first guess at the structure, which DFT may not use (20 atoms): 13 s on 4 vCPUs (AMD EPYC).", "r²SCAN single point, 4 runs (20 atoms): from 32 s (96 k-points, spin-polarised, light settings) to 68 s (280 k-points) on 4 vCPUs, summing to 3.2 min.", "r²SCAN single point (20 atoms, 96 k-points, light settings): 15 s on 16 vCPUs (AMD EPYC).", "r²SCAN relaxation, 2 runs (20 atoms): 23 s (120 k-points, 5 steps) and 51 s (280 k-points, 4 steps) on 16 vCPUs (AMD EPYC).", "r²SCAN single point with band energies (20 atoms, 144 k-points, bands at 216 k-points): 77 s on 4 vCPUs (Intel Xeon 6975P-C).", "Together these used 43 vCPU-minutes."]}}